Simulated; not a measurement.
{"formula": "Zn2In2S5", "space_group": "P6_3mc", "property": "electric field gradients and quadrupole couplings", "method": {"name": "r²SCAN+rVV10", "program": "dft", "known_error": "In our tests on 74 crystals, 83 quadrupole couplings of various elements lay typically 10% from the measured ones, and within 25% four times in five, though small ones can be far off."}, "notes": ["The gradients are for atoms at rest. Vzz is the tensor's principal value of largest size. A coupling is the size of eQVzz/h, for the isotope's tabulated quadrupole moment Q (Stone, IAEA, INDC(NDS)-0833, 2021). A site's number counts its element's sites in the structure's order.", "Spin–orbit coupling is left out, which can move the gradients at and beside In. In our tests it moved some heavy elements' by next to nothing, and Bi's in Bi₂Se₃ by over half."], "caution": "The crystal's structure or ground state is in some doubt; see the notes after the results.", "structure": {"cell": {"a": 3.864, "c": 30.315}, "sites": [["Zn", "2b", "1/3", "2/3", 0], ["Zn", "2b", "1/3", "2/3", 0.2538], ["In", "2a", 0, 0, 0.3763], ["In", "2b", "1/3", "2/3", 0.6433], ["S", "2b", "1/3", "2/3", 0.1096], ["S", "2b", "1/3", "2/3", 0.3273], ["S", "2b", "1/3", "2/3", 0.5207], ["S", "2b", "1/3", "2/3", 0.7255], ["S", "2b", "1/3", "2/3", 0.919]], "relaxed_in": "r²SCAN+rVV10", "starting_structure": "a calculated one from the Materials Project"}, "values": {"sites": {"Zn1": {"Vzz_1e21_V_per_m2": 5.74, "asymmetry": 0.0, "isotope": "67Zn", "quadrupole_coupling_size_MHz": 16.9, "highest_NQR_line_MHz": 5.08}, "Zn2": {"Vzz_1e21_V_per_m2": -4.81, "asymmetry": 0.0, "isotope": "67Zn", "quadrupole_coupling_size_MHz": 14.2, "highest_NQR_line_MHz": 4.26}, "In1": {"Vzz_1e21_V_per_m2": 3.2, "asymmetry": 0.0, "Vzz_axis": "along c", "isotope": "115In", "quadrupole_coupling_size_MHz": 59.7, "highest_NQR_line_MHz": 9.94}, "In2": {"Vzz_1e21_V_per_m2": 0.64, "asymmetry": 0.0, "Vzz_axis": "along c (towards a neighbouring S)", "isotope": "115In", "quadrupole_coupling_size_MHz": 12.0, "highest_NQR_line_MHz": 1.99}, "S1": {"Vzz_1e21_V_per_m2": -4.36, "asymmetry": 0.0, "isotope": "33S", "quadrupole_coupling_size_MHz": 7.32, "highest_NQR_line_MHz": 3.66}, "S2": {"Vzz_1e21_V_per_m2": 4.99, "asymmetry": 0.0, "isotope": "33S", "quadrupole_coupling_size_MHz": 8.37, "highest_NQR_line_MHz": 4.19}, "S3": {"Vzz_1e21_V_per_m2": -5.51, "asymmetry": 0.0, "isotope": "33S", "quadrupole_coupling_size_MHz": 9.25, "highest_NQR_line_MHz": 4.63}, "S4": {"Vzz_1e21_V_per_m2": 4.47, "asymmetry": 0.0, "isotope": "33S", "quadrupole_coupling_size_MHz": 7.5, "highest_NQR_line_MHz": 3.75}, "S5": {"Vzz_1e21_V_per_m2": -1.59, "asymmetry": 0.0, "isotope": "33S", "quadrupole_coupling_size_MHz": 2.66, "highest_NQR_line_MHz": 1.33}}}, "ground_state": {"method": "r²SCAN+rVV10", "program": "dft", "energy_above_hull_meV_per_atom": 85, "magnetic_order": "none"}, "notes_on_the_results": {"notes": ["By Löwdin's projections, In1's p orbital along the axis of Vzz holds 0.52 electrons, and the two across it 0.52 each on average; In2's p orbital along the axis of Vzz holds 0.53 electrons, and the two across it 0.52 each on average. These counts move charge from anions to cations, so they compare only between sites with like neighbours, and to about 0.03 electron. In our tests an imbalance of under 0.2 electron followed the gradient poorly.", "The remaining notes are on the crystal's structure and ground state.", "In r²SCAN+rVV10, a gap as narrow as this crystal's is often half the real one, or less."]}, "run_times": {"this_property": ["r²SCAN+rVV10 single point with electric field gradients (18 atoms, 200 k-points): 14 s on 16 vCPUs (AMD EPYC).", "r²SCAN+rVV10 single point (18 atoms, 200 k-points): 19 s on 16 vCPUs (AMD EPYC).", "Together these used 8.8 vCPU-minutes."]}}